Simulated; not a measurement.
{"formula": "Li4AmAs2", "space_group": "R-3m", "property": "Bader charges", "method": {"name": "r²SCAN, with Bader's analysis of the density", "program": "our DFT code", "known_error": "In our tests on over 100 crystals, our DFT code's and VASP's mean charges of an element differed by 0.01 e in the median, and by about 0.3 e at most, in perchlorates, where our DFT code's match a calculation with all the electrons."}, "notes": ["A Bader charge is not an oxidation state: in a salt it's usually smaller, and in an alloy it also counts how the atoms share the space.", "Our own script averages the atoms' charges, and gives any maximum of the density on a bond between two like atoms of a non-metal or metalloid to those atoms.", "Electrons between the atoms, as in an electride, count as an atom's unless the density has a maximum there.", "The values leave out spin–orbit coupling.", "The remaining notes are on the crystal's structure and ground state.", "Nearly all the compounds of Am from which the hull is built are copies of like elements' compounds, so a missing competing phase is likelier than usual.", "A partly filled 5f shell has several states in r²SCAN, and a calculation can end in one that is up to 0.1 eV per atom above the lowest, with another gap and another ranking of the magnetic orders. In our tests, r²SCAN's volumes for metals with moments on americium ran from 4 to 15% too large. In our tests against measurement, r²SCAN bound trivalent americium too weakly, by about 0.8 eV for each Am atom, and tetravalent by 0.4. So it can make americium divalent where it really isn't.", "The ground state's moments on americium are the spins alone, without the orbital moments that spin–orbit coupling brings. In trivalent americium, the usual kind, the orbital moment cancels the spin, so americium may really have no moment.", "DFT can miss strong correlation in the 5f bands of americium, so the real states at the Fermi level may be quite different.", "r²SCAN can give a metal moments that are too large, or that the real one lacks, and can choose the wrong order."], "values": {"mean_charges_e": {"Li": 0.85, "Am": 1.22, "As": -2.31}, "mean_basin_volumes_Å3": {"Li": 3.8, "Am": 25.0, "As": 44.0}}, "structure": {"cell": {"a": 4.343, "c": 23.509}, "sites": [["Li", "6c", 0, 0, 0.1377], ["Li", "6c", 0, 0, 0.4266], ["Am", "3a", 0, 0, 0], ["As", "6c", 0, 0, 0.2497]], "relaxed_in": "r²SCAN", "starting_structure": "a guess, made by putting other elements into another crystal's structure, with its cell estimated from like compounds, by learned potentials and a fit to DFT's volumes"}, "ground_state": {"method": "r²SCAN", "program": "our DFT code", "energy_above_hull_meV_per_atom": 8, "magnetic_order": "ferromagnetic"}, "notes_on_the_results": {"notes": ["The remaining notes are on the crystal's structure and ground state.", "Spin–orbit coupling takes the ground state's density of states at the Fermi level from 0.17 to 0.38 per eV per atom."]}, "run_times": {"this_property": ["Our DFT code, r²SCAN single point with Bader charges (7 atoms, 864 k-points, spin-polarised): 16 s on 16 vCPUs (Intel Xeon)."]}}